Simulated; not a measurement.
{"formula": "CaP3", "space_group": "P-1", "property": "surface energy and work function", "of": {"face": "(1 0 0)", "terminations": ["half a plane of P, with P at 1.07 Å beneath it as cut", "half a plane of P, with Ca at 0.42 Å beneath it as cut"]}, "method": {"name": "r²SCAN on a slab", "program": "dft", "known_error": "In our r²SCAN tests, work functions were 0.2 eV too low on average and up to 0.7 (37 faces of 16 crystals), and five elements' mean surface energies within 21% of measurement; compounds' are untested."}, "notes": ["The surface stress is rough: in our test on one face of a metal, it went from 0.8 to 1.9 N/m with the mesh and the thickness.", "The cut leaves half of one plane on each side, and a face that ends in a whole plane can have very different values.", "The cut breaks 14.9 Ca–P (2.93 to 3.07 Å) and 3.3 P–P (2.18 to 2.23 Å) bonds per nm², for the two new faces together.", "The slab's two sides differ, so its energy and stress are their means, and any pair of numbers is in the order of the terminations.", "The slab is bare and stoichiometric. A learned potential (PET-OMat) chose its cut and starting positions, from which r²SCAN relaxed it, with its middle held. A reconstruction may have been missed, and no other thickness was tried."], "caution": "Some of these results are doubtful; see the notes after them.", "structure": {"cell": {"a": 5.592, "b": 5.658, "c": 5.682, "alpha": 69.72, "beta": 79.83, "gamma": 75.07}, "sites": [["Ca", "2i", 0.1775, 0.1404, 0.1447], ["P", "2i", 0.0993, 0.2999, 0.5967], ["P", "2i", 0.3729, 0.675, 0.8933], ["P", "2i", 0.4936, 0.3036, 0.4994]], "relaxed_in": "r²SCAN", "starting_structure": "a calculated one from the Materials Project", "slab": {"atoms": 48, "thickness_A": 16.1, "surface_cell": {"a": 6.48, "b": 9.31, "gamma": 90.3}}}, "values": {"mean_surface_energy_J_per_m2": 0.81, "work_function_eV": [4.39, 3.64], "mean_tensile_surface_stress_averaged_over_directions_N_per_m": 1.1, "outer_atoms_move_out_from_slab_middle_A": [{"P": -0.59}, {"P": 0.02}]}, "ground_state": {"method": "r²SCAN", "program": "dft", "energy_above_hull_meV_per_atom": 0, "magnetic_order": "none"}, "notes_on_the_results": {"notes": ["Relaxing forms new P–P bonds of 2.23 Å in place of severed ones.", "It moves P atoms by up to 1.7 Å, so the values are of a face that has rearranged, and may no longer end as it was cut.", "Another cut of this face gives 0.73 J/m², as the mean of its two sides.", "The remaining notes are on the crystal's structure and ground state.", "The ground state's bands, in r²SCAN, touch or overlap only slightly, and that functional can close a real gap."]}, "run_times": {"this_property": ["The learned potential PET-OMat, first guess at the structure, which DFT may not use (8 atoms): 17 s on 4 vCPUs (AMD EPYC).", "The learned potential PET-OMat, screening and relaxations of candidate slabs, 3 runs (at most 128 atoms): from 47 s (1 face) to 3.6 min (15 faces) on 16 vCPUs (AMD EPYC), summing to 5.2 min.", "r²SCAN relaxation in a fixed cell, 5 runs (cell with vacuum): from 33 s (24 atoms, 49 k-points, 7 steps) to 92 s (48 atoms, 24 k-points, 7 steps) on 16 vCPUs (AMD EPYC), summing to 4.3 min.", "r²SCAN single point, 9 runs: from 21 s (8 atoms, 1,300 k-points) to 90 s (48 atoms, 54 k-points, cell with vacuum) on 16 vCPUs (AMD EPYC), summing to 6.3 min.", "r²SCAN single point with band energies, 4 runs (24 atoms, 100 k-points, bands at 38 k-points, cell with vacuum): 47 to 68 s each on 16 vCPUs (AMD EPYC), summing to 4.1 min.", "Together these used 5.3 vCPU-hours.", "These runs were for 5 cuts of its faces together."]}}